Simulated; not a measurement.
{"formula": "Mg2SiO4", "space_group": "P-3m1", "property": "dielectric response", "method": {"name": "r²SCAN perturbation theory, at 0 K", "program": "dft", "known_error": "In our tests against measurements, in r²SCAN, electronic permittivities of main-group and closed-shell compounds were typically 4% too high (65 crystals), and static ones under 20 were 4% off (85, mostly measured at room temperature)."}, "notes": ["The indices and the reflectance, at normal incidence, hold well below the gap and above the vibrations, and the polarisability is by Clausius and Mossotti's relation. A single permittivity is a mean over directions, and the single index and the reflectance follow from the mean electronic permittivity. The principal indices are listed lowest first, and the birefringence is their spread.", "Tensors have x along a and y in the plane of a and b, and a Born tensor is that of the atom at its site's listed position, with a row for each direction of the field. An element's sites are numbered in the structure's order.", "The listed frequencies are harmonic, at Γ and transverse, with each degenerate set given once. Stability away from Γ wasn't calculated.", "The remaining notes are on the crystal's structure and ground state.", "A real form can lie above another if it is made at high pressure or temperature. DFT can also misrank two forms, as r²SCAN puts rutile above anatase, and hcp Co above bcc.", "The gap in r²SCAN is typically 20 to 30% too narrow, by our tests."], "values": {"static_permittivity": 7.5, "electronic_permittivity": 2.71, "ionic_permittivity": 4.79, "refractive_index": 1.65, "principal_refractive_indices": [1.638, 1.638, 1.663], "birefringence": 0.025, "reflectance_below_the_gap": 0.06, "electronic_polarisability_Å3_per_formula_unit": 6.32, "static_permittivity_tensor": [[7.89, 0, 0], [0, 7.89, 0], [0, 0, 6.73]], "electronic_permittivity_tensor": [[2.68, 0, 0], [0, 2.68, 0], [0, 0, 2.77]], "born_charges_e": [{"site": "Mg1", "mean": 2.29, "tensor": [[2.55, 0, 0], [0, 2.55, 0], [0, 0, 1.75]]}, {"site": "Mg2", "mean": 1.96, "tensor": [[1.48, 0, 0], [0, 2.16, 0.18], [0, 0.01, 2.24]]}, {"site": "Si", "mean": 2.86, "tensor": [[2.77, 0, 0], [0, 2.77, 0], [0, 0, 3.05]]}, {"site": "O1", "mean": -1.77, "tensor": [[-1.44, 0, 0], [0, -1.44, 0], [0, 0, -2.44]]}, {"site": "O2", "mean": -1.72, "tensor": [[-1.88, 0.18, 0.1], [0.18, -1.68, -0.06], [0.05, -0.03, -1.62]]}], "infrared_active_frequencies_cm-1": [228, 237, 271, 331, 391, 444, 455, 491, 511, 514, 614, 811, 856, 982], "permittivity_that_each_adds": [1.54, 0.24, 0.37, 0.01, 0.42, 0.86, 0.28, 0.48, 0.03, 0.06, 0.0, 0.0, 0.35, 0.16], "other_optical_frequencies_cm-1": [154, 252, 285, 316, 370, 375, 393, 582, 607, 820, 828, 967], "highest_polar_longitudinal_frequency_cm-1": 1085}, "measured": ["Measured on Mg2SiO4 (Fd-3m): highest zone-centre phonon 834 cm⁻¹ (Raman).", "Measured on Mg2SiO4 (spinel, Fd-3m): highest zone-centre phonon 837 cm⁻¹ (powder, micro-Raman).", "Measured on Mg2SiO4 (forsterite): refractive index 1.67 (at 589 nm, single value for birefringent crystal).", "Measured on Mg2SiO4 (olivine): refractive index 1.65 (at 589 nm, mean index).", "Measured on Mg2SiO4 (forsterite, Pnma): size of the birefringence 0.035 (at 589 nm).", "Measured on Mg2SiO4 (forsterite, Pnma): size of the birefringence 0.035 (at 589 nm, gamma minus alpha).", "Measured on Mg2SiO4 (forsterite, Pnma): static permittivity 6.2 (298 K).", "Measured on Mg2SiO4 (forsterite, orthorhombic, Pnma): static permittivity 6.2.", "Measured on Mg2SiO4 (forsterite, Pnma): static permittivity 6 (at 1 MHz, substrate ceramic)."], "structure": {"cell": {"a": 5.939, "c": 4.777}, "sites": [["Mg", "1a", 0, 0, 0], ["Mg", "3f", 0.5, 0, 0.5], ["Si", "2d", "1/3", "2/3", 0.073], ["O", "2d", "1/3", "2/3", 0.735], ["O", "6i", 0.1884, 0.8116, 0.2233]], "relaxed_in": "r²SCAN", "starting_structure": "a calculated one from the Materials Project"}, "ground_state": {"method": "r²SCAN", "program": "dft", "energy_above_hull_meV_per_atom": 66, "magnetic_order": "none"}, "notes_on_the_results": {"notes": ["Of the 4.79 that the ions add to the mean permittivity, 1.54 comes from the vibration at 228 cm⁻¹ (kinetic energy 92% Mg), 0.86 from that at 444 cm⁻¹ (62% Mg and 38% O) and 0.48 from that at 491 cm⁻¹ (75% O, 15% Si and 10% Mg). The polar vibrations' mean frequency, weighted by what each adds and taken over inverse squares, is 308 cm⁻¹.", "The lowest optical vibration's kinetic energy is 86% Mg and 14% O, and the highest one's 52% O and 47% Si.", "The structure's symmetry forbids piezoelectricity.", "The remaining notes are on the crystal's structure and ground state.", "The crystal lies 66 meV per atom above another structure of this formula, a measured one (COD 9014297) in space group Pnma."]}, "run_times": {"this_property": ["r²SCAN DFPT Γ-point phonons, permittivity and Born charges with their ground state (14 atoms, 80 k-points): 75 s on 16 vCPUs (AMD EPYC)."]}}